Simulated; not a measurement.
{"formula": "IrSn", "space_group": "P6_3/mmc", "property": "Raman spectrum", "method": {"name": "harmonic modes at Γ, from force constants by perturbation theory in r²SCAN", "program": "The DFT code, with our own scripts for the modes and their symmetries", "known_error": "In our tests on 8 metals, half of 23 measured Raman lines were met within 2.1%, but three were 13 to 15% off."}, "notes": ["The lines' areas aren't calculated.", "The k-points can move a metal's low modes far: in our tests a denser mesh raised one by half in one metal, and made a large imaginary one real in another.", "The values leave out spin–orbit coupling."], "caution": "Some of these results are doubtful; see the notes after them.", "values": {"lines_allowed_by_symmetry": 1, "strongest_line_cm-1": 160, "strongest_line_percent_of_area": null, "strongest_line_efficiency_1e-9_per_cm_per_sr": null, "total_efficiency_1e-9_per_cm_per_sr": null, "lines": [{"frequency_cm-1": 160, "symmetry": "E2g", "kinetic_energy_and_motion": "Sn 100%"}], "optical_modes_by_where_symmetry_allows_them": {"Raman": "E2g", "infrared": "A2u + E1u", "neither Raman nor infrared": "B1g + B2u + E2u"}}, "structure": {"cell": {"a": 3.989, "c": 5.634}, "sites": [["Ir", "2a", 0, 0, 0], ["Sn", "2c", "1/3", "2/3", 0.25]], "relaxed_in": "r²SCAN", "starting_structure": "a measured one from the Crystallography Open Database"}, "ground_state": {"method": "r²SCAN", "program": "dft", "energy_above_hull_meV_per_atom": 0, "magnetic_order": "none"}, "notes_on_the_results": {"notes": ["In r²SCAN the crystal has no gap, so any laser would be in resonance.", "A separate calculation of its harmonic spectrum, by frozen waves, found no imaginary mode at its own wavevectors."]}, "run_times": {"this_property": ["r²SCAN DFPT Γ-point phonons with their ground state (4 atoms, 3,468 k-points): 3.9 min on 16 vCPUs (AMD EPYC)."]}}